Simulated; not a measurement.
{"formula": "SrCu2O2", "space_group": "I4_1/amd", "property": "core-level shift in X-ray photoemission", "of": {"line": "O 1s", "reference": "IrO₂, in space group 136"}, "method": {"name": "r²SCAN without spin–orbit coupling, with a core electron taken out of one atom in a supercell of 80 atoms, and the valence electrons relaxed (ΔSCF). Our own script subtracts the reference crystal's result", "program": "VASP 6.6.1, with our DFT code and pydefect 0.10.1 for a charged supercell's images", "known_error": "In our tests on 16 lines of oxides with a gap, 11 shifts were 0.4 to 1.5 eV above the measured ones, by 1.1 on average, and the others, which were Ti's and those of the narrow-gap Bi₂O₂Se, were up to 0.8 below them."}, "notes": ["The hole leaves the supercell charged. The screening part includes a correction of +0.35 eV for its periodic images, with the electrons' permittivity of 5.3 to 5.7 that our DFT code gives in r²SCAN.", "Counted from the valence band's top, as the known error's measurements of such crystals are too, a shift tells as much of that top as of the atom's charge. Counted from the Fermi level, as most spectra are, the line would lie higher by up to that top's real distance from the conduction band. The top is r²SCAN's, whose error differs between kinds of state, so a small shift between two crystals with unlike tops may be the functional's.", "A positive shift is a higher binding energy than the reference's. The initial-state part is from the level's depth in the ground state, and the screening part is positive where the hole is screened less well than in the reference. Satellites, vibrations and surfaces are left out.", "The level's depth is from the crystal's own cell, and the screening part from two runs of the supercell with the same settings, with the hole and without. There the hole's atom is a species of its own, and the others may have softer PAW files.", "The reference was calculated at its measured structure.", "The remaining notes are on the crystal's structure and ground state.", "r²SCAN binds monovalent Cu in oxides too weakly against divalent Cu and the metal, by about 0.1 eV for each Cu atom in our test against measurement. So it makes Cu₂O unstable against CuO and Cu, though the real one is stable.", "r²SCAN puts Cu's and Ag's filled d levels too high, so such a compound's gap is typically 0.8 to 1.5 eV too narrow, and can close."], "values": {"binding_energy_from_the_valence_band_top_eV": 529.68, "binding_energy_shift_eV": -0.32, "initial_state_part_eV": -1.38, "screening_part_eV": 1.06, "counted_from": "the valence band's top", "reference_counted_from": "the Fermi level"}, "structure": {"origin_choice": 2, "cell": {"a": 5.458, "c": 9.796}, "sites": [["Sr", "4a", 0, 0.75, 0.125], ["Cu", "8d", 0, 0, 0.5], ["O", "8e", 0, 0.25, 0.1251]], "relaxed_in": "r²SCAN", "starting_structure": "a calculated one from the Materials Project"}, "ground_state": {"method": "r²SCAN", "program": "our DFT code", "energy_above_hull_meV_per_atom": 29, "magnetic_order": "none"}, "run_times": {"this_property": ["Our DFT code, r²SCAN DFPT permittivity and Born charges with their ground state (10 atoms, 147 k-points, 256-point k-mesh for the field's response in a reduced basis): 4.3 min on 16 vCPUs (Intel Xeon).", "pydefect, image-charge correction: 2 s on 4 vCPUs (Intel Xeon).", "Its runs, timed or not, include those on its reference."]}}